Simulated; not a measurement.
{"formula": "Sr2Bi2O2S3", "space_group": "C2/m", "property": "point defect", "of": {"defect": "N on S's site", "site": ["S", "4i", 0.3705, 0, 0.2865]}, "method": {"name": "HSE06 supercell at one k-point, with the atoms held where r²SCAN left them after a search in PBEsol, and corrected for its size", "program": "VASP 6.6.1, with our DFT code for the band gap and the permittivities, and pydefect 0.10.1 for the correction"}, "notes": ["Only the nearest neighbours are listed, so longer bonds may be left out.", "The remaining notes are on the crystal's structure and ground state.", "Without spin–orbit coupling, the gap in r²SCAN of a compound of Pb, Bi or Po can be far wider than the real one, as it is in PbTe and Bi₂Te₃.", "With spin–orbit coupling a gap in r²SCAN is usually too narrow, so it needn't be nearer the real one than the gap without."], "structure": {"cell": {"a": 13.143, "b": 3.981, "c": 9.514, "beta": 124.19}, "sites": [["Sr", "4i", 0.0981, 0, 0.3913], ["Bi", "4i", 0.3079, 0, 0.8642], ["O", "4i", 0.313, 0, 0.6509], ["S", "2a", 0, 0, 0], ["S", "4i", 0.3705, 0, 0.2865]], "relaxed_in": "r²SCAN", "starting_structure": "a calculated one, made by putting other elements into a structure from the Materials Project or the Crystallography Open Database and relaxing it with the learned potential PET-OMat"}, "values": {"host_band_gap_eV": 2.08, "stable_charges": [0, -1], "transition_levels": [{"charges": "0/-1", "above_valence_band_eV": 0.34, "below_conduction_band_eV": 1.74}]}, "ground_state": {"method": "r²SCAN", "program": "our DFT code", "energy_above_hull_meV_per_atom": 0, "magnetic_order": "none"}, "notes_on_the_results": {"notes": ["Charges from +1 to −1 were calculated, in a supercell of 54 atoms whose images lie 10.0 Å apart. There, at one mean-value k-point, away from Γ, VASP relaxed ten defect structures with PBEsol, and then, with r²SCAN, the best at each charge that the defect held. A relaxation stops, often at its first step in the second functional, once it is predicted to gain under 4 meV more in the first or 8 meV in the second, and that gain is counted. One that runs out of steps may have up to 50 meV left. The size correction (after Kumagai and Oba) uses a static permittivity of 12 to 109 by axis. Of two sites it is on the one that is lowest at a charge of −1, by 0.02 eV in PBEsol. Its other charges were started only there, and on another site its levels may differ.", "VASP then ran HSE06 on three of the defect's structures and on the perfect cell, with the atoms held. Those are the states that were stable in r²SCAN or might become so, and the hybrid hasn't tested any other charge. The valence-band top is the perfect cell's highest level, moved by r²SCAN's step from its k-point to the true top, and the gap of 2.1 eV is HSE06's by our DFT code. These values leave out spin–orbit coupling, which narrows the ground state's gap by 0.47 eV.", "As the Fermi level rises through the gap, the defect's charge goes from 0 to −1. (0/−1) lies 0.34 eV above the valence-band top and 1.74 eV below the conduction-band bottom. No positive state was found to be stable in the gap.", "Counting from the valence-band top, the study from r²SCAN's energies, in the same gap, has (0/−1) at 0.32 eV.", "At a charge of −1, it has 2 Bi at 2.18 Å, where S had 2 Bi at 2.78 Å and 4 Sr at 3.25 to 3.48 Å (of which 4 Sr are now 3.48 to 3.87 Å away), and lies 0.5 Å off the site. At a charge of 0, with one unpaired electron and 75% of the atoms' spin on one N, it has 2 Bi at 2.26 Å, where S had 2 Bi at 2.78 Å and 4 Sr at 3.25 to 3.48 Å (of which 4 Sr are now 3.54 to 3.76 Å away), and lies 0.4 Å off the site."], "on_the_method": {"known_error": "Only two deep acceptors' levels were checked, which were 0.06 and 0.13 eV deeper than measured."}}, "run_times": {"this_property": ["Our DFT code, r²SCAN single point (9 atoms, 48 k-points): 7 s on 4 vCPUs (AMD EPYC).", "Our DFT code, HSE06 single point with band energies (9 atoms, 54 k-points, bands at 4 k-points): 1.7 min on 16 vCPUs (Intel Xeon).", "Our DFT code, r²SCAN single point with band energies (9 atoms, 108 k-points, bands at 4 k-points): 9 s on 4 vCPUs (Intel Xeon 6975P-C).", "Our DFT code, r²SCAN DFPT Γ-point phonons, permittivity and Born charges with their ground state (9 atoms, 81 k-points, further k-points of its own for the field's response): 54 s on 16 vCPUs (AMD EPYC).", "Our DFT code, r²SCAN DFPT Γ-point phonons with their ground state (9 atoms, 300 k-points): 41 s on 16 vCPUs (AMD EPYC).", "pydefect, finite-size charge corrections, 14 runs: 1 to 4 s each on 4 vCPUs, summing to 30 s.", "Its runs, timed or not, include those on the perfect crystal, and the semilocal search for the defect's structures."]}}